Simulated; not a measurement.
{"formula": "Dy2O3", "space_group": "Ia-3", "property": "point defect", "of": {"defect": "Ga on Dy's site", "site": ["Dy", "8a", 0, 0, 0]}, "method": {"name": "HSE06 supercell at one k-point, with the atoms relaxed from where r²SCAN left them after a search in PBEsol, and corrected for its size, with r²SCAN's changes of energy in a larger supercell of 160 atoms", "program": "VASP 6.6.1, with our DFT code for the band gap and the permittivities, and pydefect 0.10.1 for the correction", "known_error": "This sort of defect wasn't checked systematically, but donors' levels deeper than 0.1 eV were 0.3 eV from measured ones on average, and anion vacancies' 0.5 eV; it binds localised holes less deeply than our study in r²SCAN, by up to 2 eV in the widest gaps; those tests had no larger supercell and no relaxation in the hybrid. This method failed a later check on impurities of many sorts, though it would have passed without the cases in Ge. It missed 11 of 52 measured levels, and we allowed at most a fifth. With each missed one put at a band edge, it was off by 17% of the gap on average, and a guess of mid-gap by 24%. That leaves out 54 more, which it hadn't settled or hadn't been run for. Of the 33 in hosts other than Ge it missed 2, and was off by 9%, against that guess's 24%."}, "notes": ["An electron that might trap itself beside it wasn't sought. An element's sites are numbered in the order in which the structure lists them.", "The remaining notes are on the crystal's structure and ground state.", "Dy is calculated as trivalent, with its 4f electrons held in the core, so their moment and levels are left out. Its PAW file is pslibrary's, regenerated with an added f projector that was set by agreement with VASP.", "The gap in r²SCAN is usually too narrow, but the 4f levels that are left out, above all Pr's and Tb's, can really lie inside a wide gap, and make the real one narrower still."], "caution": "Some of these results are doubtful; see the notes after them.", "structure": {"cell": {"a": 10.598}, "sites": [["Dy", "8a", 0, 0, 0], ["Dy", "24d", 0.2825, 0, 0.25], ["O", "48e", 0.0986, 0.141, 0.6295]], "relaxed_in": "r²SCAN", "starting_structure": "a calculated one from the Materials Project"}, "values": {"stable_charges": null, "transition_levels": null}, "ground_state": {"method": "r²SCAN", "program": "our DFT code", "energy_above_hull_meV_per_atom": 0, "magnetic_order_without_4f_moments": "none"}, "notes_on_the_results": {"notes": ["Charges from +2 to −2 were calculated, in a supercell of 80 atoms whose images lie 10.6 Å apart. There, at one mean-value k-point, away from Γ, VASP relaxed 62 defect structures with PBEsol, and then, with r²SCAN, the best at each charge that the defect held. A relaxation stops, often at its first step in the second functional, once it is predicted to gain under 4 meV more in the first or 8 meV in the second, and that gain is counted. One that runs out of steps may have up to 50 meV left. The size correction (after Kumagai and Oba) uses a static permittivity of 12.8. Each of two sites of Dy had its own search through the charges. The numbers here are for the site Dy1, on which the defect costs least in r²SCAN, to within 0.1 eV, in mid-gap.", "VASP then relaxed the perfect cell and five of the defect's structures in HSE06, on the same lattice. The perfect cell's atoms moved by up to 0.01 Å, which gained 0.01 eV, and the defect's structures were given the same moves beforehand. The valence-band top is the perfect cell's highest level, moved by r²SCAN's step from its k-point to the true top, and the gap of 5.5 eV is HSE06's by our DFT code. The 4f electrons of Dy are held in the core, so any band edge, level or trapping that they would bring is left out.", "With r²SCAN, VASP also relaxed the states that are stable or nearly so in a larger supercell, of 160 atoms whose images lie 15.0 Å apart, and corrected them likewise. That changed their energies by −0.01 eV at +2, −0.03 eV at +1, 0.00 eV at 0, 0.00 eV at −1 and −0.05 eV at −2. HSE06 wasn't run in that cell, and its energies at those charges are given the same changes.", "Its levels in HSE06 aren't settled, since the study in r²SCAN, with self-interaction taken out, traps a hole on it, and the hybrid binds it less than that study does, and by under 0.6 eV if at all, starting from a structure from that study.", "Counting from the valence-band top, the study from r²SCAN's energies, in the same gap, has (+2/+1) unsettled at 0.08 eV; (+1/0) at 0.89 eV; (0/−2) at 4.61 eV. That study's energy at a charge of +1 isn't plain r²SCAN's, whose self-interaction tends to spread a carrier. The trapped hole's energy is taken from its orbital, as calculated in the same structure without that carrier.", "These further numbers aren't settled. By HSE06's own states, at +2, +1, 0, −1 and −2, the metastable (+1/0) lies 0.56 eV above the valence-band top, (+2/0) lies 0.70 eV above the valence-band top and (0/−2) lies 0.95 eV below the conduction-band bottom.", "The functionals r²SCAN and DD-RSH-CAM agree that this defect can turn positive (a donor level) or negative (an acceptor level), but not on its charges: in r²SCAN it is stable at a charge of +2, +1, 0 and −2; in DD-RSH-CAM at +2, 0 and −2. A level counts here however deep it is, and needn't dope the crystal. The defect has no settled list of charges in HSE06. The one level that can be compared is (0/−2): r²SCAN and DD-RSH-CAM put it 84% and 80% of the way up their gaps, and differ by 4% of the gap. Levels that aren't settled in r²SCAN or HSE06 are left out of this comparison, and the functionals may differ more on those. These results aren't independent: each hybrid starts from r²SCAN's structures and spins and tries no other charge, and r²SCAN takes HSE06's band edges.", "The remaining notes are on the crystal's structure and ground state.", "Only estimates put some other structures of this formula higher, so one may still be lower. They rest partly on a stored DFT result in VASP's r²SCAN+rVV10, shifted by a fit to the scale of our DFT code's r²SCAN, and partly on a structure that a learned potential relaxed, and DFT didn't."]}, "run_times": {"this_property": ["Our DFT code, r²SCAN single point (40 atoms, 3×3×3 k-mesh): 10 s on 4 vCPUs (AMD EPYC).", "Our DFT code, HSE06 single point with band energies (40 atoms, 2×2×2 k-mesh, bands at 2 k-points): 2.6 min on 16 vCPUs (AMD EPYC).", "Our DFT code, r²SCAN single point with band energies (40 atoms, 32 k-points, bands at 4 k-points): 18 s on 4 vCPUs (AMD EPYC).", "Our DFT code, r²SCAN DFPT Γ-point phonons, permittivity and Born charges with their ground state (40 atoms, 3×3×3 k-mesh): 9.3 min on 16 vCPUs (AMD EPYC).", "pydefect, finite-size charge corrections, 82 runs: 2 to 5 s each on 4 vCPUs, summing to 3.6 min.", "Its runs, timed or not, include those on the perfect crystal, and the semilocal search for the defect's structures."]}}